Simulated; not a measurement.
{"formula": "TeSe5", "space_group": "C2", "property": "surface energy and band edges", "of": {"face": "(1 1 0)", "terminations": ["2 Se, with 2 Se at 0.85 Å and Se at 1.68 Å beneath it as cut", "Te, with Se at 0.18 Å beneath it as cut"]}, "method": {"name": "r²SCAN+rVV10 on a slab", "program": "dft"}, "notes": ["The cut breaks no bond between nearest neighbours.", "The slab's two sides differ, so its energy and stress are their means, and any pair of numbers is in the order of the terminations.", "The slab is bare and stoichiometric. A learned potential (PET-OMat) chose its cut.", "The values leave out spin–orbit coupling.", "The remaining notes are on the crystal's structure and ground state.", "Without spin–orbit coupling, a narrow gap in r²SCAN+rVV10 of a compound of Sb, Te, Hg or Tl can be too wide as well as too narrow."], "caution": "Some of these results are doubtful; see the notes after them.", "values": {"mean_surface_energy_J_per_m2": null, "ionisation_energy_eV": null, "electron_affinity_eV": null}, "structure": {"cell": {"a": 7.542, "b": 4.278, "c": 10.382, "beta": 90.66}, "sites": [["Te", "2a", 0, 0, 0], ["Se", "2b", 0, 0.9516, 0.5], ["Se", "4c", 0.1146, 0.6126, 0.3391], ["Se", "4c", 0.1149, 0.6164, 0.824]], "relaxed_in": "r²SCAN+rVV10", "starting_structure": "a calculated one, made by putting other elements into a structure from the Materials Project or the Crystallography Open Database and relaxing it with the learned potential PET-OMat", "slab": {"atoms": 36, "thickness_A": 22.3, "surface_cell": {"a": 4.34, "b": 10.38, "gamma": 89.4}}}, "ground_state": {"method": "r²SCAN+rVV10", "program": "dft", "energy_above_hull_meV_per_atom": 1, "magnetic_order": "none"}, "notes_on_the_results": {"notes": ["As cut, the slab has an electric field inside, from a polar cut or from charge that passes between its sides, and it wasn't relaxed. Another termination of this face needn't have one. Such a field tilts a slab's levels, and makes its energy depend on its thickness. So its figures are unreliable, and none is given as a value.", "The remaining notes are on the crystal's structure and ground state.", "The crystal's relaxation began in space group P1 with 6 atoms in the primitive cell, and ended within 0.03 Å of the higher symmetry of space group C2."], "on_the_method": {"known_error": "None applies, since it gives no value."}}, "run_times": {"this_property": ["The learned potential PET-OMat, first guess at the structure, which DFT may not use (6 atoms): 11 s on 4 vCPUs (AMD EPYC).", "The learned potential PET-OMat, screening and relaxations of candidate slabs, 4 runs (at most 128 atoms): from 57 s (1 face) to 2.9 min (13 faces) on 16 vCPUs, summing to 6.5 min.", "r²SCAN+rVV10 single point, 27 runs: from 14 s (24 atoms, 10 k-points, cell with vacuum) to 6.8 min (84 atoms, 35 k-points, cell with vacuum) on 16 vCPUs (AMD EPYC), summing to 43 min.", "r²SCAN+rVV10 single point, 5 runs: from 11 s (6 atoms, 70 k-points) to 36 s (24 atoms, 6 k-points, cell with vacuum) on 4 vCPUs (AMD EPYC), summing to 97 s.", "r²SCAN+rVV10 relaxation in a fixed cell, 10 runs (cell with vacuum): from 23 s (24 atoms, 8 k-points, 4 steps) to 5.0 min (84 atoms, 6 k-points, 7 steps) on 16 vCPUs (AMD EPYC), summing to 19 min.", "r²SCAN+rVV10 single point with band energies, 5 runs (cell with vacuum): from 65 s (36 atoms, 10 k-points, bands at 26 k-points) to 5.9 min (84 atoms, 12 k-points, bands at 17 k-points) on 16 vCPUs (AMD EPYC), summing to 19 min.", "r²SCAN+rVV10 single point with band energies, 2 runs (6 atoms, bands at 1 k-point): 11 s (96 k-points) and 13 s (50 k-points) on 4 vCPUs (AMD EPYC).", "HSE06 single point with band energies (6 atoms, 96 k-points, bands at 6 k-points): 34 s on 16 vCPUs (AMD EPYC).", "HSE06 single point (24 atoms, 6 k-points, cell with vacuum): 11 min on 16 vCPUs (AMD EPYC).", "HSE06 single point, 4 runs (4 k-points, cell with vacuum): from 46 min (48 atoms) to 2.0 h (60 atoms) on 32 vCPUs (AMD EPYC), summing to 5.4 h.", "Together these used 201 vCPU-hours.", "These runs were for 6 cuts of its faces together."]}}